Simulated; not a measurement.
{"reaction": "AlBr3(NHMe2) → AlBr3 + HNMe2", "what": "Loss of NHMe2 from tribromo(dimethylamine)aluminium as a neutral molecule, in the gas", "ligands": {"NHMe2": "dimethylamine"}, "about": "Each species is calculated as one uncharged molecule in vacuum, in its lowest form found, whatever its form in a real solid, liquid or vapour. Molecules are chosen to fill series, and some have never been made.", "series": ["Loss of NHMe2 from MBr3(NHMe2) as a neutral molecule, in the gas", "Loss of L from AlBr3L as a neutral molecule, in the gas", "Loss of NHMe2 from Al(NHMe2)Z3 as a neutral molecule, in the gas"], "method": {"program": "The DFT code, in Gaussian basis sets, with all electrons and scalar relativity (X2C).", "structures": "Shapes, conformers and spins were searched with the learned potential OrbMol-v2. The lowest few of each spin were then relaxed in PBE0-D3(BJ), which also gave the harmonic vibrations. That used x2c-TZVPPall on C and H, and the energies' basis on other atoms.", "energies": "Single points on those structures, each with a search for lower electronic states, in x2c-TZVPPall (quadruple zeta from K on) with added diffuse functions, and with no counterpoise correction. Open shells are unrestricted, and so is a singlet where that lowers it. Each species has the spin that is lowest in ωB97M-V, which is the main method. ωB97M(2) is a double hybrid.", "CCSD(T)": "On restricted Hartree–Fock orbitals, in x2c-TZVPPall, plus MP2's change on going to x2c-QZVPPall with added diffuse functions. Hf to Hg instead have cc-pwCVTZ-PP and cc-pwCVQZ-PP, with core potentials. The valence is correlated, with any shells just under it, and the rest is frozen. It isn't extrapolated to a complete basis.", "thermal_terms": "An ideal gas at 1 bar, of rigid rotors with PBE0-D3(BJ)'s unscaled harmonic vibrations. The entropy of modes under about 100 cm⁻¹ is damped by Grimme's formula. Only one conformer counts, so entropies and free energies of floppy molecules are rough. All the methods share these terms, and the spin–orbit shift.", "charges_and_bond_orders": "Intrinsic charges and spin populations come from the DFT code's own form of intrinsic atomic orbitals, and bond orders are Wiberg–Mayer indices in similar orbitals.", "spin_orbit_coupling": "Only degenerate radicals' first-order lowering is counted, from their PBE0 orbitals, or for a free atom from the DFT code's built-in PBE atom."}, "check_against_measurements": "On 25 measured binding enthalpies of neutral ligands (mostly CO on transition metals, and amines and ethers on group 13), ωB97M-V is off by a mean of 13 kJ/mol (12%), and misses the marks that were set beforehand. Its changes between like molecules are 52% off, and 23 of the 27 clear ones have the right sign. The other methods' mean errors are PBE0-D3(BJ) 14% (a miss), r²SCAN-D4 17% (a miss), ωB97M(2) 27% (a miss), CCSD(T) 9.9% on 18. CCSD(T)'s leaves out 2 cases with a free Cu atom or opposed spins, withheld by a rule made after this check showed that such values can be far off.", "check_of_the_search": "Of 139 random reactions that were searched again, with 2.5 times the effort and other random starts, 0 of 263 species and 2 of 32 saddles came out over 4 kJ/mol lower. The largest fall in a barrier was 41 kJ/mol (13%). The reaction enthalpies moved by a mean of 0.1 kJ/mol (0.04%). That leaves out 1 whose repeat hadn't ended.", "products_less_reactants": {"enthalpy_at_298_K_kJ_per_mol": {"ωB97M-V": 177.3, "PBE0-D3(BJ)": 176.4, "r²SCAN-D4": 173.3, "ωB97M(2)": 179.0, "CCSD(T)": 180.9}, "agreement": "The 5 values agree on its sign. They span 8 kJ/mol, or 4% of ωB97M-V's.", "its_parts_kJ_per_mol": {"ωB97M-V electronic energy": 187.5, "spin–orbit shift": 0.0, "PBE0-D3(BJ) zero-point energy": -10.7, "heating to 298 K": 0.6}, "PBE0-D3(BJ)_entropy_at_298_K_J_per_mol_K": 168, "ωB97M-V_Gibbs_energy_at_1_bar_kJ_per_mol": {"298 K": 127, "500 K": 91, "700 K": 56}, "D3(BJ)_dispersion's_part_of_PBE0's_value_kJ_per_mol": 21.1}, "the_broken_bond_in_PBE0-D3(BJ)": {"ligand": "NHMe2", "distances_Å": {"Al–N": 1.998}, "bond_order": 0.42, "relaxed_force_constant_N_per_m": 148, "ligand's_intrinsic_charge_e": 0.28, "ligand's_Bader_charge_e": 0.02, "electronic_energy_to_part_the_unrelaxed_fragments_kJ_per_mol": 226, "their_relaxation_afterwards_kJ_per_mol": {"the rest": -34, "the ligand": -5}}, "ceilings_on_the_rate": {"method": "A rough ceiling, as no path was searched: the equilibrium constant, times the rate at which the two products would rejoin if every collision of hard spheres 5 Å across did so, and at most kT/h. A barrier to rejoining, a change of spin or the need to line up makes the real rate lower, perhaps by powers of ten. It's the forward rate alone, in the high-pressure limit, so a small molecule at a reactor's pressure can be far slower, and a surface far faster. The rates aren't checked against measurements, and an error of 10 kJ/mol changes one 8-fold at 300 °C. The methods share their entropies, whose error can be tenfold too, and isn't in the spread.", "200 °C": {"log10_of_the_rate_per_s": {"ωB97M-V": -0.8, "PBE0-D3(BJ)": -0.7, "r²SCAN-D4": -0.4, "ωB97M(2)": -1.0, "CCSD(T)": -1.2}, "spread_across_methods_in_powers_of_ten": 0.8, "in_ωB97M-V": {"set_by": "the products' parting", "ΔH_kJ_per_mol": 175, "log10_of_the_prefactor_of_exp(−ΔH/RT)_per_s": 18.5}}, "300 °C": {"log10_of_the_rate_per_s": {"ωB97M-V": 2.6, "PBE0-D3(BJ)": 2.7, "r²SCAN-D4": 2.9, "ωB97M(2)": 2.4, "CCSD(T)": 2.3}, "spread_across_methods_in_powers_of_ten": 0.7, "in_ωB97M-V": {"set_by": "the products' parting", "ΔH_kJ_per_mol": 174, "log10_of_the_prefactor_of_exp(−ΔH/RT)_per_s": 18.4}}, "400 °C": {"log10_of_the_rate_per_s": {"ωB97M-V": 5.0, "PBE0-D3(BJ)": 5.0, "r²SCAN-D4": 5.3, "ωB97M(2)": 4.8, "CCSD(T)": 4.7}, "spread_across_methods_in_powers_of_ten": 0.6, "in_ωB97M-V": {"set_by": "the products' parting", "ΔH_kJ_per_mol": 172, "log10_of_the_prefactor_of_exp(−ΔH/RT)_per_s": 18.3}}}, "species": [{"species": "AlBr3(NHMe2)", "name": "tribromo(dimethylamine)aluminium", "formula": "C2H7AlBr3N", "spin": "singlet", "starts_relaxed": {"by the learned potential": 32, "by DFT, until clearly higher": 1}, "in_PBE0-D3(BJ)": {"bonds_to_the_centre": [{"ligand": "Br", "count": 3, "distances_Å": {"Al–Br": 2.277}, "bond_order": 0.89, "relaxed_force_constant_N_per_m": 185, "ligand's_intrinsic_charge_e": -0.35}, {"ligand": "NHMe2", "count": 1, "distances_Å": {"Al–N": 1.998}, "bond_order": 0.42, "relaxed_force_constant_N_per_m": 148, "ligand's_intrinsic_charge_e": 0.28}], "angles_degrees": {"Br–Al–Br": [114, 116], "Br–Al–N": [102, 103]}, "centre's_charge_e": {"intrinsic": 0.79, "Bader": 2.37}, "dipole_moment_D": 6.42, "highest_filled_level_eV": -7.8, "orbital_gap_eV": 7.05, "zero_point_energy_kJ_per_mol": 263.3, "entropy_at_298_K_J_per_mol_K": 448, "strongest_harmonic_infrared_bands_[cm⁻¹,km/mol]": [[463, 226], [513, 53], [928, 46], [1054, 63], [3062, 48]], "atoms_Å": "Al 0.000 0.000 0.000; Br 1.019 -1.876 0.792; Br -0.871 -0.234 -2.091; Br 1.058 1.968 0.427; C -2.534 1.218 0.743; N -1.638 0.115 1.140; C -1.327 0.174 2.581; H -3.439 1.210 1.353; H -2.790 1.114 -0.309; H -2.007 2.160 0.888; H -2.121 -0.762 0.959; H -2.248 0.177 3.168; H -0.768 1.088 2.777; H -0.713 -0.682 2.853"}}, {"species": "AlBr3", "name": "aluminium tribromide", "formula": "AlBr3", "spin": "singlet", "starts_relaxed": {"by the learned potential": 16, "by DFT, until clearly higher": 3}, "in_PBE0-D3(BJ)": {"bonds_to_the_centre": [{"ligand": "Br", "count": 3, "distances_Å": {"Al–Br": 2.225}, "bond_order": 1.03, "relaxed_force_constant_N_per_m": 229, "ligand's_intrinsic_charge_e": -0.27}], "angles_degrees": {"Br–Al–Br": [120]}, "centre's_charge_e": {"intrinsic": 0.82, "Bader": 2.31}, "dipole_moment_D": 0.0, "highest_filled_level_eV": -8.61, "orbital_gap_eV": 6.89, "zero_point_energy_kJ_per_mol": 9.5, "entropy_at_298_K_J_per_mol_K": 345, "strongest_harmonic_infrared_bands_[cm⁻¹,km/mol]": [[170, 15], [507, 283]], "atoms_Å": "Al 0.000 0.000 0.000; Br 0.593 -1.362 -1.656; Br -0.031 2.201 -0.326; Br -0.561 -0.838 1.983"}}, {"species": "HNMe2", "name": "dimethylamine", "formula": "C2H7N", "smiles": "CNC", "spin": "singlet"}], "run_times": ["search over shapes, conformers and spins, with the learned potential OrbMol-v2, 3 runs (4 to 14 atoms): 16 to 60 s each on 4 vCPUs (AMD EPYC).", "PBE0-D3(BJ) relaxations and vibrations, in the DFT code (14 atoms): 257 s on 8 vCPUs (AMD EPYC).", "single points in four functionals, with PBE0's charges and bond orders, in the DFT code (14 atoms): 138 s on 8 vCPUs (AMD EPYC).", "PBE0-D3(BJ) relaxations and vibrations, in the DFT code, 2 runs (4 to 10 atoms): 17 to 179 s each on 4 vCPUs (AMD EPYC).", "single points in four functionals, with PBE0's charges and bond orders, in the DFT code, 2 runs (4 to 10 atoms): 28 to 35 s each on 4 vCPUs (AMD EPYC).", "CCSD(T) in a triple-zeta basis, and MP2 in a quadruple-zeta one, in the DFT code (14 atoms): 418 s on 16 vCPUs (AMD EPYC).", "CCSD(T) in a triple-zeta basis, and MP2 in a quadruple-zeta one, in the DFT code, 2 runs (4 to 10 atoms): 11 to 26 s each on 8 vCPUs (AMD EPYC).", "PBE0-D3(BJ) single points of the two unrelaxed fragments, in the DFT code (4 atoms): 14 s on 4 vCPUs (AMD EPYC)."]}